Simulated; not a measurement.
{"material": "amorphous Ge₁₁Te₈₉", "nominal_atomic_percent": {"Ge": 11.0, "Te": 89.0}, "how_its_cells_were_made": "A learned potential (a NEP) cooled 6 melts of about 100 atoms (starting temperature 1200 K) at 0.7 K/ps, under 0.3 GPa, and another, PET-MAD, annealed them. VASP, in r²SCAN+rVV10 without spin, then relaxed each glass's atoms and volume at 0 K. The melts were cooled under a load, which was chosen to bring six trial glasses near their measured densities. So fast a quench leaves more disorder than a real glass has, and the composition may really crystallise or unmix.", "cells": 6, "density": {"method": "The volume that VASP's r²SCAN+rVV10 gave after the learned potential's quench.", "known_error": "It was about 4% under the measured density in 32 chalcogenide glasses and films.", "g_per_cm3": 5.62}, "thermal_conductivity": {"method": "Calculated by the harmonic theory of Allen and Feldman, in r²SCAN+rVV10 without spin, by our plane-wave PAW DFT code. That relaxed each cell's atoms again at its volume, to 0.003 eV/Å, and found its force constants by perturbation theory, at 300 eV and Γ. They were interpolated to 4×4×4 wavevectors. The long-ranged forces of the Born charges are left out in every cell, where the filled and empty levels at that k-point, which may be a defect's, lie within 0.5 eV, and the levels there are smeared by 0.05 eV. A mode's diffusivity sums its couplings to the others by the heat flux, and we gave that sum's delta function a Gaussian's standard deviation of 0.25 to 0.26 meV, which is four spacings of the lower half of the modes. The modes have Bose–Einstein statistics, and the structure is frozen at every temperature. Anharmonicity, the long free paths of sound waves, any electrons' heat and a film's interfaces are left out.", "known_error": "It usually reads low, and it failed its check on changes. For about 35 chalcogenide glasses and films at room temperature, it gave a median of about 0.75 of the measured value, and 0.6 to 1.15 for eight in ten. Most bulk selenides read about 0.7, as did Ge₂Sb₂Te₅, the best-measured film, while one laboratory's films and two Te-rich glasses mostly read high. It followed the changes among bulk Ge–Ga–Se glasses, but among like tellurides it did worse than assuming none. Other temperatures are unchecked, and many such glasses soften or crystallise below 600 K.", "numerical_tests": "In tests on about ten chalcogenide cells, another k-point moved the value at 300 K by up to 4%, and the recommended 500 eV by about 1% at most. Leaving out the Born charges' forces lowered it by 2 to 6%. VASP's force constants, with our own sum, gave 7% more in one cell. Twice the atoms moved GeSe₂'s by −1 ± 3%.", "cautions": ["Some of these results are doubtful; see the notes after them."], "at_300_k_w_per_m_k": 0.137, "its_standard_error_over_the_cells": 0.003, "by_cell_at_300_k_w_per_m_k": {"1": 0.142, "2": 0.146, "3": 0.137, "4": 0.138, "5": 0.129, "6": 0.132}, "thermal_diffusivity_at_300_k_mm2_per_s": 0.122, "by_temperature_w_per_m_k": {"100 K": 0.131, "150 K": 0.135, "200 K": 0.136, "250 K": 0.137, "300 K": 0.137, "400 K": 0.138, "500 K": 0.138, "600 K": 0.138}, "notes_on_the_results": {"cautions": ["In cells 1, 3, 4, 5 and 6, some interpolated modes away from Γ are imaginary, and are left out."]}}, "minimum_thermal_conductivity": {"method": "Cahill and Pohl's formula, for comparison, with the speeds of sound from Voigt's averages of VASP's r²SCAN+rVV10 elastic constants. For those a learned potential proposed how the ions follow a strain.", "known_error": "It reads high. For about 35 chalcogenides, the value at 300 K was a median 1.3 times the measured one, and 1.1 to 2.1 for eight in ten. Such cells' Young's moduli average about 14% under the measured ones, so the speeds are probably a little low.", "longitudinal_and_transverse_speeds_km_per_s": [2.15, 1.14], "at_300_k_w_per_m_k": 0.22, "at_high_temperature_w_per_m_k": 0.23}, "thermodynamics": {"method": "Our harmonic sums over the same r²SCAN+rVV10 modes of our DFT code, at constant volume.", "known_error": "They weren't checked against measurements. They leave out anharmonicity, expansion, the glass transition and the configurational entropy.", "heat_capacity_j_per_g_k": {"100 K": 0.172, "150 K": 0.189, "200 K": 0.195, "250 K": 0.199, "300 K": 0.201, "400 K": 0.202, "500 K": 0.203, "600 K": 0.204}, "vibrational_entropy_at_300_k_j_per_k_and_mole_of_atoms": 50.8, "zero_point_energy_mev_per_atom": 17.2}, "vibrations": {"method": "Our sums over the same harmonic r²SCAN+rVV10 modes and Allen–Feldman diffusivities of our DFT code, with the cells pooled. A participation ratio is 1 where all atoms share a mode's energy equally.", "known_error": "They weren't checked against measurements. In four cells of various glasses, VASP's wavenumbers agreed within about 5 cm⁻¹ (root mean square). So small a cell describes the lowest band poorly, and overstates a localised mode's participation ratio.", "columns": ["per cent of the modes", "their mean diffusivity in mm²/s", "per cent of the conductivity at 300 K", "their mean participation ratio at Γ"], "by_wavenumber_per_cm": {"0 to 20": [4.4, 0.432, 15.8, 0.45], "20 to 40": [13.9, 0.255, 29.8, 0.49], "40 to 60": [17.1, 0.174, 24.8, 0.48], "60 to 80": [16.8, 0.118, 16.5, 0.44], "80 to 100": [10.5, 0.073, 6.3, 0.29], "100 to 120": [6.5, 0.037, 2.0, 0.15], "120 to 140": [7.7, 0.034, 2.1, 0.18], "140 to 160": [8.4, 0.026, 1.8, 0.15], "160 to 180": [6.4, 0.014, 0.7, 0.09], "180 to 200": [2.6, 0.003, 0.1, 0.04], "200 to 220": [3.1, 0.004, 0.1, 0.04], "220 to 240": [2.5, 0.003, 0.1, 0.03], "240 to 260": [0.1, 0.0, 0.0, 0.03]}}, "run_times": ["r²SCAN+rVV10 relaxation, perturbation theory and Allen–Feldman sums in our DFT code, 6 runs (100 atoms): 3,282 to 3,810 s each on 16 vCPUs (AMD EPYC)."]}